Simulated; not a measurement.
{"formula": "PrOsPO", "space_group": "P4/nmm", "property": "optical response and colour of a metal", "method": {"name": "r²SCAN", "program": "our DFT code", "known_error": "In our tests on 21 metals, its reflectance near 633 nm missed the measured one by 4 percentage points in the median, but by 19 to 28 in copper, TiN and AuAl₂, and in an earlier test by 38 in VN."}, "notes": ["The spectrum is that of independent particles, without local fields or spin–orbit coupling. The free electrons' damping isn't calculated, but taken as 0.1 eV. The transitions between bands are smeared by 0.1 eV, and their lifetimes, which would smooth peaks and dips, are left out.", "A reflectance is a flat surface's at normal incidence, and the colour is that of its mirror reflection in daylight. They and ε are means over polarisations. The film is free-standing and has that mean ε, and the sunlight is AM1.5G. The sphere is far smaller than the wavelength, and a value for a range is a mean over photon energy. The dip is the lowest clear local minimum from 390 to 750 nm, and its place is only rough.", "The 4f electrons of Pr are held in the core, so every transition from or to them is missing.", "The lowest plasmon is taken as the first energy at which ε₁ rises through zero with an ε₂ under 2, or under 5 if that zero is sharp. The strongest peak of energy loss can lie far higher. Over 8 eV ε₁ often grazes zero, so the plasmon can be many eV wide, and another zero could have counted. Its energy hasn't been tested against measurement.", "The remaining notes are on the crystal's structure and ground state.", "Pr is calculated as trivalent, with its 4f electrons held in the core, so their moment and levels are left out. Its PAW file is pslibrary's, regenerated with an added f projector that was set by agreement with VASP.", "The ground state's values with spin–orbit coupling are our DFT code's without it, plus the changes that VASP finds in r²SCAN, since our DFT code can't add it with our PAW files that hold 4f electrons in the core."], "structure": {"origin_choice": 2, "cell": {"a": 4.047, "c": 8.387}, "sites": [["Pr", "2c", 0.25, 0.25, 0.3562], ["Os", "2a", 0.75, 0.25, 0], ["P", "2c", 0.25, 0.25, 0.8595], ["O", "2b", 0.75, 0.25, 0.5]], "relaxed_in": "r²SCAN", "starting_structure": "a calculated one from the Materials Project"}, "values": {"unscreened_plasma_energy_of_free_electrons_eV": 2.99, "least_unscreened_plasma_energy_over_polarisations_eV": 0.37, "polarisation_of_plasmon_and_onset": "across c", "lowest_plasmon_eV": 16.51, "interband_onset_eV": null, "reflectance_percent": {"450 nm": 35, "550 nm": 43, "633 nm": 40, "650 nm": 40}, "permittivity_at_633_nm": {"ε1": 14, "ε2": 11}, "dip_in_reflectance": {"wavelength_nm": 400, "reflectance_percent": 32}, "interband_ε2": {"0.5 eV": 0.84, "0.75 eV": 2.9, "1 eV": 3.6, "1.25 eV": 3.5, "1.5 eV": 3.9, "2 eV": 12, "3 eV": 8.6, "5 eV": 4.1}, "colour_CIELAB": {"L*": 71, "a*": -3, "b*": 8, "C*": 9}, "sunlight_absorbed_by_an_opaque_piece_percent": 63, "daylight_through_a_10_nm_film_percent": 32, "width_of_hyperbolic_range_eV": 0.44, "absorption_of_a_small_sphere_in_water_um2_per_um3": {"400 to 700 nm": 13, "700 to 1350 nm": 4.5}, "mean_interband_ε2_from_800_to_2500_nm": 3.1}, "ground_state": {"method": "r²SCAN", "program": "our DFT code", "energy_above_hull_meV_per_atom": 0, "magnetic_order_without_4f_moments": "none"}, "notes_on_the_results": {"notes": ["The free electrons' plasma energy is 2.99 eV (3.6 across c and 0.4 along c). The plasmon is given for light polarised across c, where the crystal conducts best. That polarisation's ε₁ first rises through zero at 0.94 eV, but with an ε₂ of 7.0 that is too damped to count as a plasmon. The lowest zero that is sharp, or has little loss, is the plasmon at 16.51 eV.", "Up to 8 eV, the mean ε₂ of the transitions between bands has local peaks of 15 at 2.2 eV, 7.9 at 5.8 eV and 8.6 at 7.4 eV. For light polarised across c, the ε₂ of the transitions between bands is already over 1 at 0.3 eV, the lowest energy that is looked at, so no onset is given. A clear window, in which it stays under 1 just above the plasmon, is looked for only where the plasmon lies under 5 eV.", "Between 0.5 and 5 eV, a small sphere of it in water absorbs with its most prominent peak at 4.56 eV, where its cross-section for each volume is 41 μm² per μm³ and ε is 0.72 + 5.6i for the polarisation that absorbs most. The sphere's plasmon needs ε₁ near −3.5 and a small ε₂.", "From 0.3 eV, the lowest energy that is looked at, to 0.74 eV the crystal is hyperbolic: ε₁ is negative for one polarisation and positive for another, and in both larger in size than ε₂. The loss matters least at 0.52 eV, where ε is −35 + 9.9i across c and 9.5 + 0.30i along c. Its upper end is set by the negative ε₁, and just beyond it ε is −7.0 + 7.4i across c."]}, "run_times": {"this_property": ["Our DFT code, r²SCAN single point with independent-particle optics (8 atoms, 432 k-points, 62 empty bands): 5.2 min on 4 vCPUs (AMD EPYC)."]}}